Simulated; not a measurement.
{"series": "The Pt adatom on Pt2Si (space group I4/mmm)", "what_changes": "the face", "about": "These values are gathered from the members' own records, and the series may have further members that aren't given here. A pair of members is compared in the methods that have both. The methods disagree on it if two put it in opposite orders, each by more than any stated margin, and it's otherwise too close to tell if one is within that margin. Signs are counted likewise. A percentage is null where the mean size is within the margin. Agreement between methods doesn't show that they're right.", "quantities": [{"quantity": "its migration barrier in the easiest direction, in eV", "methods_and_checks": ["Plane-wave DFT, on the structures of each member's meta-GGA, which began from a learned potential's search. PBEsol and RPBE are single points. A migration barrier is the highest saddle of the lowest route found on which the defect advances without end, over the lowest form that has the same atoms, which needn't lie on that route. The faces are bare and relaxed, and are ideal cuts unless a note says otherwise. A plane's energy here is the mean of an ideal cut's two sides, so a single face of another plane can be lower. This method missed its lab check. The main method differed from 11 measured barriers of a metal's own adatom, on faces of Al, Cu, Ir, Rh and W, by 22% on average (9 too high), and gave no value for 1 more. Our limit for passing is 20%. Vacancies, formation energies and compounds' faces are unchecked."], "members": [{"member": "(001)", "note": "Its cell has 80 sites. In r²SCAN the Si vacancy on (001) forms for under 0.15 eV, so in equilibrium this face wouldn't stay as it was cut.", "r²SCAN": 0.27, "PBEsol": 0.53, "RPBE": 0.19}, {"member": "(101)", "note": "Its cell has 72 sites. In r²SCAN the Pt vacancy on (101) forms for under 0.15 eV, so in equilibrium this face wouldn't stay as it was cut.", "r²SCAN": 0.48, "PBEsol": 0.4, "RPBE": 0.42}, {"member": "(110)", "note": "Its cell has 240 sites.", "r²SCAN": 0.03, "PBEsol": 0.05, "RPBE": 0.02}], "agreement": {"margin": 0.05, "all methods": {"on_each_member's_sign": {"agree": 2, "disagree": 0, "too_close_to_tell": 1}, "on_each_pair's_order": {"agree": 2, "disagree": 1}}, "PBEsol against r²SCAN": {"on_each_member's_sign": {"agree": 2, "disagree": 0, "too_close_to_tell": 1}, "on_each_pair's_order": {"agree": 2, "disagree": 1}, "mean_difference": 0.0667, "mean_absolute_difference_as_percent_of_the_mean_size": 46.2, "mean_absolute_difference_in_changes_between_members_as_percent_of_their_mean_size": 75.6}, "RPBE against r²SCAN": {"on_each_member's_sign": {"agree": 2, "disagree": 0, "too_close_to_tell": 1}, "on_each_pair's_order": {"agree": 3, "disagree": 0}, "mean_difference": -0.05, "mean_absolute_difference_as_percent_of_the_mean_size": 19.2, "mean_absolute_difference_in_changes_between_members_as_percent_of_their_mean_size": 15.6}}}, {"quantity": "its activation energy in the easiest direction, with its effective formation from the bulk at the exact composition, in eV", "methods_and_checks": ["Plane-wave DFT, on the structures of each member's meta-GGA, which began from a learned potential's search. PBEsol and RPBE are single points. A migration barrier is the highest saddle of the lowest route found on which the defect advances without end, over the lowest form that has the same atoms, which needn't lie on that route. The faces are bare and relaxed, and are ideal cuts unless a note says otherwise. A plane's energy here is the mean of an ideal cut's two sides, so a single face of another plane can be lower. This method missed its lab check. The main method differed from 11 measured barriers of a metal's own adatom, on faces of Al, Cu, Ir, Rh and W, by 22% on average (9 too high), and gave no value for 1 more. Our limit for passing is 20%. Vacancies, formation energies and compounds' faces are unchecked."], "members": [{"member": "(001)", "note": "Its cell has 80 sites. In r²SCAN the Si vacancy on (001) forms for under 0.15 eV, so in equilibrium this face wouldn't stay as it was cut.", "r²SCAN": 1.03, "PBEsol": 1.1, "RPBE": 0.81}, {"member": "(101)", "note": "Its cell has 72 sites. In r²SCAN the Pt vacancy on (101) forms for under 0.15 eV, so in equilibrium this face wouldn't stay as it was cut.", "r²SCAN": 1.89, "PBEsol": 1.91, "RPBE": 1.58}, {"member": "(110)", "note": "Its cell has 240 sites.", "r²SCAN": 0.76, "PBEsol": 0.87, "RPBE": 0.6}], "agreement": {"margin": 0.05, "all methods": {"on_each_member's_sign": {"agree": 3, "disagree": 0}, "on_each_pair's_order": {"agree": 3, "disagree": 0}}, "PBEsol against r²SCAN": {"on_each_member's_sign": {"agree": 3, "disagree": 0}, "on_each_pair's_order": {"agree": 3, "disagree": 0}, "mean_difference": 0.0667, "mean_absolute_difference_as_percent_of_the_mean_size": 5.4, "mean_absolute_difference_in_changes_between_members_as_percent_of_their_mean_size": 8.0}, "RPBE against r²SCAN": {"on_each_member's_sign": {"agree": 3, "disagree": 0}, "on_each_pair's_order": {"agree": 3, "disagree": 0}, "mean_difference": -0.23, "mean_absolute_difference_as_percent_of_the_mean_size": 18.8, "mean_absolute_difference_in_changes_between_members_as_percent_of_their_mean_size": 13.3}}}]}